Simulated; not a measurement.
{"property": "how strain changes a point defect's energies", "host": "B2 NiAl", "formula": "NiAl", "defect": "Mg on a site of Ni", "symbol": "Mg_Ni", "method": "Plane-wave PAW DFT, in a supercell of 128 sites with 6×6×6 k-points, Methfessel–Paxton smearing of 0.2 eV and the defect's own symmetry, at 0 K and without vibrations, dispersion or spin–orbit coupling. It started on that site and was rattled and relaxed, and no other site was searched. PBEsol relaxed the atoms to 0.005 eV/Å without strain, and to 0.01 at each strain of the series. r²SCAN and RPBE each moved the atoms again, without strain. Each method has its own lattice and elastic constants, and its cutoff's middle is 390 eV in PBEsol, 570 eV in r²SCAN and 390 eV in RPBE. Each relaxed cell was searched for lower electronic states of that symmetry. A strained one starts from the unstrained structure and magnetic order, so another form may come lower under strain. Dipoles come from the stress less the perfect supercell's, averaged over the defect's own symmetry.", "known_error": "On about 4×4×4 k-points the main method (PBEsol, or RPBE in Fe, Co and Ni) missed 63 measured volumes of solutes and vacancies in elemental metals by just over 25% of their mean size on average, with every clear sign right, which narrowly fails a mark that was set beforehand. It was worst in iron and for both vacancies that were checked, whose contractions came out about twice the measured ones. No compound was checked. The series' departures from straight lines depend on the k-mesh, and are unsure.", "definitions": "Strain and stress are positive in tension. The conventional cell's a lies along x and its b in the plane of x and y, and tensors are listed as xx, yy, zz, yz, xz and xy. The elastic dipole is minus the formation energy's slope in the strain, with the atoms' chemical potentials fixed. The relaxation volume is that energy's slope in the pressure, where 1 Å³ is 6.24 meV/GPa. It's the crystal's change of volume at a fixed number of sites. An atom's listed neighbours are only its nearest, and may leave out bonds that are over about a tenth longer. Under biaxial strain the crystal is a film on the named plane with a free face, and under uniaxial stress a bar along the named direction with free sides, both by linear elasticity.", "notes": [], "host_crystal": {"space_group": "Pm-3m", "a_b_c_Å": {"PBEsol": [2.862, 2.862, 2.862], "r²SCAN": [2.864, 2.864, 2.864], "RPBE": [2.916, 2.916, 2.916]}, "volume_per_atom_Å3": {"PBEsol": 11.72, "r²SCAN": 11.74, "RPBE": 12.4}, "bulk_modulus_GPa": {"PBEsol": 173, "r²SCAN": 176, "RPBE": 149}, "elastic_constants_in_PBEsol_GPa": {"C11": 225, "C12": 147, "C44": 128}}, "structure_in_PBEsol": {"point_group_within_0.04_Å": "m-3m", "in_words": "One Mg has 8 Al at 2.62 Å and 6 Ni at 2.83 Å, and lies on a site of Ni, which in the perfect crystal has 8 neighbours at a mean 2.48 Å.", "nearest_atoms_Å": ["Mg 0.00 0.00 0.00", "Al 1.51 1.51 1.51", "Al -1.51 1.51 1.51", "Al 1.51 1.51 -1.51", "Al -1.51 1.51 -1.51", "Al -1.51 -1.51 1.51", "Al 1.51 -1.51 1.51", "Al -1.51 -1.51 -1.51", "Al 1.51 -1.51 -1.51", "Ni 0.00 0.00 2.83", "Ni 2.83 0.00 0.00", "Ni -2.83 0.00 0.00", "Ni 0.00 0.00 -2.83", "Ni 0.00 2.83 0.00", "Ni 0.00 -2.83 0.00"]}, "Bader_charges_and_volumes_in_PBEsol": "Mg +1.49 e and 5.2 Å³; the perfect host's Al +1.74 e and 6.2 Å³; the perfect host's Ni -1.74 e and 17.2 Å³", "elastic_dipole_eV": {"PBEsol": [10.0, 10.0, 10.0, 0.0, 0.0, 0.0], "r²SCAN": [10.1, 10.1, 10.1, 0.0, 0.0, 0.0], "RPBE": [9.2, 9.2, 9.2, 0.0, 0.0, 0.0]}, "relaxation_volume_Å3": {"PBEsol": 9.3, "r²SCAN": 9.2, "RPBE": 9.9}, "slopes_of_the_formation_energy": {"meV_per_%_of_biaxial_strain": {"(0 0 1)": {"PBEsol": -69, "r²SCAN": -73, "RPBE": -63}}, "meV_per_%_of_strain_under_uniaxial_stress": {"[1 0 0]": {"PBEsol": -21, "r²SCAN": -22, "RPBE": -19}}}, "agreement_of_the_methods": "Each of the defect's volumes and slopes has 3 methods. Of the 3 that aren't close to zero, they agree on every sign, and their range is a median 14% of the largest size.", "series_in_PBEsol": {"hydrostatic_pressure": {"volume_change_%": [-1.5, 0.0, 1.5], "pressure_GPa": [2.68, 0.0, -2.5], "defect": {"change_in_formation_energy_meV": [151, 0, -149], "mean_distance_from_Mg_to_its_8_nearest_Al_Å": [2.6, 2.615, 2.631]}}, "biaxial_strain_on_(0 0 1)": {"strain_%": [-2.0, -1.0, 0.0, 1.0, 2.0], "stress_GPa": [-3.42, -1.75, 0.0, 1.86, 3.87], "volume_change_per_unit_strain": 0.69, "defect": {"change_in_formation_energy_meV": [135, 67, 0, -72, -145], "mean_distance_from_Mg_to_its_8_nearest_Al_Å": [2.601, 2.608, 2.615, 2.623, 2.632]}}, "uniaxial_stress_along_[1 0 0]": {"strain_%": [-1.0, 0.0, 1.0], "stress_GPa": [-1.16, 0.0, 1.02], "volume_change_per_unit_strain": 0.21, "defect": {"change_in_formation_energy_meV": [20, 0, -22], "mean_distance_from_Mg_to_its_8_nearest_Al_Å": [2.613, 2.615, 2.618]}}}, "run_times": ["PBEsol relaxation, in the DFT code (128 atoms): 33 s on 32 vCPUs (Intel Xeon).", "PBEsol relaxation and search for lower states of the perfect supercell, in the DFT code (128 atoms): 56 s on 32 vCPUs (AMD EPYC).", "PBEsol relaxation and search for lower states, in the DFT code (128 atoms): 124 s on 32 vCPUs (AMD EPYC).", "PBEsol relaxations and searches for lower states under strain of the perfect supercell, in the DFT code, 3 runs (128 atoms): 116 to 393 s each on 32 vCPUs (AMD EPYC).", "PBEsol relaxations and searches for lower states under strain, in the DFT code, 3 runs (128 atoms): 256 to 1,258 s each on 32 vCPUs (AMD EPYC, Intel Xeon).", "r²SCAN relaxation and search for lower states of the perfect supercell, in the DFT code (128 atoms): 123 s on 32 vCPUs (AMD EPYC).", "r²SCAN relaxation and search for lower states, in the DFT code (128 atoms): 182 s on 32 vCPUs (AMD EPYC).", "RPBE relaxation and search for lower states of the perfect supercell, in the DFT code (128 atoms): 76 s on 32 vCPUs (AMD EPYC).", "RPBE relaxation and search for lower states, in the DFT code (128 atoms): 89 s on 32 vCPUs (AMD EPYC)."]}